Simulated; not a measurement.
{"formula": "RhPt6Ga", "space_group": "Fmmm", "property": "electric field gradients and quadrupole couplings", "method": {"name": "r²SCAN", "program": "dft", "known_error": "These runs use the DFT code's usual PAW data, as the ground state did."}, "notes": ["The gradients are for atoms at rest. Vzz is the tensor's principal value of largest size. A coupling is the size of eQVzz/h, for the isotope's tabulated quadrupole moment Q (Stone, IAEA, INDC(NDS)-0833, 2021). A site's number counts its element's sites in the structure's order.", "Spin–orbit coupling is left out, which can move the gradients at and beside Pt. In our tests it moved some heavy elements' by next to nothing, and Bi's in Bi₂Se₃ by over half.", "The gradients are those of the magnetic state, whose order, uneven filling of the orbitals or slight distortion can give a site a gradient or an asymmetry that the structure's symmetry forbids. Where it makes a site's atoms differ, the largest is given. An NQR line leaves out the hyperfine field of that order, which would split it."], "caution": "Some of these results are doubtful; see the notes after them.", "structure": {"cell": {"a": 5.489, "b": 7.788, "c": 11.194}, "sites": [["Rh", "4a", 0, 0, 0], ["Pt", "8i", 0, 0, 0.2474], ["Pt", "16j", 0.25, 0.25, 0.1219], ["Ga", "4b", 0, 0, 0.5]], "relaxed_in": "r²SCAN", "starting_structure": "a calculated one from the Alexandria database"}, "values": {"sites": {"Rh": {"Vzz_1e21_V_per_m2": -2.46, "asymmetry": 0.14}, "Pt1": {"Vzz_1e21_V_per_m2": 2.2, "asymmetry": 0.79, "Vzz_axis": "along c (along its bonds to Ga and Rh)"}, "Pt2": {"Vzz_1e21_V_per_m2": 1.73, "asymmetry": 0.3, "Vzz_axis": "at 90° to its shortest bond (to Pt)"}, "Ga": {"Vzz_1e21_V_per_m2": 1.27, "asymmetry": 0.41, "isotope": "69Ga", "quadrupole_coupling_size_MHz": 5.24, "highest_NQR_line_MHz": 2.69}}}, "ground_state": {"method": "r²SCAN", "program": "dft", "energy_above_hull_meV_per_atom": 45, "magnetic_order": "ferromagnetic", "kind_of_order_is_decided_in_this_method": false}, "notes_on_the_results": {"notes": ["By Löwdin's projections in the DFT code, Pt1's d orbitals hold 8.98 electrons, and dxy + dx²−y² − (dxz + dyz)/2 − dz² is −0.05, with z along the axis of Vzz; Pt2's d orbitals hold 8.95 electrons, and dxy + dx²−y² − (dxz + dyz)/2 − dz² is −0.04, with z along the axis of Vzz. These counts move charge from anions to cations, so they compare only between sites with like neighbours, and to about 0.03 electron. A positive imbalance makes Vzz more positive, but uneven p orbitals, which aren't counted, often outweigh it.", "The gradient at Pt1 and Pt2 is what is left of large parts that cancel.", "At Rh and Ga, a coarser mesh of k-points may change the gradient by up to a quarter, or by 0.04 × 10²¹ V/m² where it is small.", "We haven't compared a gradient at Pt1 and Pt2 with measurement, so the known error doesn't cover it.", "The remaining notes are on the crystal's structure and ground state.", "The magnetic order is undecided, since the lowest states are too close to rank with confidence. DFT often gives a metal weak moments that the real one lacks, so this one's may not be real.", "We don't give the band gap with spin–orbit coupling, which is in doubt."]}, "run_times": {"this_property": ["r²SCAN single point with electric field gradients (8 atoms, 3,456 k-points, spin-polarised): 84 s on 16 vCPUs (Intel Xeon).", "r²SCAN single point with electric field gradients on a coarser k-mesh as a check (8 atoms, 1,536 k-points, spin-polarised): 62 s on 16 vCPUs (Intel Xeon).", "r²SCAN single point (8 atoms, 972 k-points, spin-polarised): 51 s on 16 vCPUs (AMD EPYC).", "Together these used 53 vCPU-minutes."]}}